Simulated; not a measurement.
{"formula": "CoZr3Se6", "space_group": "R-3", "property": "altermagnetism and spin splitting", "method": {"name": "r²SCAN", "program": "dft", "known_error": "Its classing of a given order agreed with a second analysis for all 137 antiferromagnets in our tests, so it is as sure as the calculated order and structure."}, "notes": ["These values belong to the calculated collinear order, which may well not be the real one, and another order would have others.", "The remaining notes are on the crystal's structure and ground state.", "Without a U, r²SCAN can turn an insulating sulfide or selenide with moments into a metal, as r²SCAN did GaV₄S₈ in our tests, though most such metals had no gap in HSE06 either.", "r²SCAN can give a metal moments that are too large, or that the real one lacks, and can choose the wrong order.", "r²SCAN puts the magnetic metals Cr, Fe and Co too low in energy beside many of their compounds, so this crystal's energy above the hull may be too high."], "caution": "The crystal's structure or ground state is in some doubt; see the notes after the results.", "values": {"is_altermagnet": false, "largest_spin_moment_within_a_sphere_μB": 1.88}, "structure": {"cell": {"a": 6.508, "c": 18.368}, "sites": [["Co", "3a", 0, 0, 0], ["Zr", "3b", 0, 0, 0.5], ["Zr", "6c", 0, 0, 0.1669], ["Se", "18f", 0.0014, 0.3326, 0.0786]], "relaxed_in": "r²SCAN", "starting_structure": "a calculated one from the Materials Project"}, "ground_state": {"method": "r²SCAN", "program": "dft", "energy_above_hull_meV_per_atom": 53, "magnetic_order": "antiferromagnetic", "kind_of_order_is_decided_in_this_method": false}, "notes_on_the_results": {"notes": ["In the calculated order, spins are opposed in 2/3 of the Co–Co pairs at 6.51 Å and in 1/3 at 7.18 Å. The real crystal's pattern can be another.", "It isn't an altermagnet, since a translation takes one spin's atoms to the other's, which makes the two spins' bands the same at every k-point. None of the orders that were searched is one.", "The remaining notes are on the crystal's structure and ground state.", "The magnetic order is undecided, since the lowest states are too close to rank with confidence."]}}